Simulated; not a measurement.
{"formula": "K2PdBr4", "space_group": "P4/mmm", "property": "surface energy and band edges", "of": {"face": "(1 1 0)", "termination": "half a plane of K, with Br at 0.15 Å beneath it as cut"}, "method": {"name": "r²SCAN+rVV10 on a slab, with HSE06 for the band edges that are marked so", "program": "dft", "known_error": "In our tests on ten faces, ionisation energies were on average 0.4 eV off in HSE06 and 0.8 in r²SCAN, and up to 1.1 and 1.7 too low (MgO), and seven faces' affinities 0.3 and 0.4 eV off on average, and up to 0.9 and 1.2; the surface energy is untested."}, "notes": ["The cut leaves half of one plane on each side, and a face that ends in a whole plane can have very different values.", "The cut breaks 18.3 K–Br (3.35 Å) bonds per nm², for the two new faces together.", "The slab is bare and stoichiometric. A learned potential (PET-OMat) chose its cut and starting positions, from which r²SCAN+rVV10 relaxed it, with its middle held. A reconstruction may have been missed.", "The remaining notes are on the crystal's structure and ground state.", "In our tests on compounds of Rh, Ir, Pd, Pt or Au with oxygen or a halogen, the gap in r²SCAN+rVV10 was typically 30 to 50% narrower than HSE06's, which may itself be too wide."], "structure": {"cell": {"a": 7.362, "c": 4.205}, "sites": [["K", "2e", 0, 0.5, 0.5], ["Pd", "1a", 0, 0, 0], ["Br", "4j", 0.2358, 0.2358, 0]], "relaxed_in": "r²SCAN+rVV10", "starting_structure": "a measured one from the Crystallography Open Database", "slab": {"atoms": 56, "thickness_A": 20.8, "surface_cell": {"a": 8.41, "b": 10.41, "gamma": 90.0}}}, "values": {"surface_energy_J_per_m2": 0.33, "ionisation_energy_eV": 4.87, "electron_affinity_eV": 3.53, "ionisation_energy_hse06_eV": 5.61, "electron_affinity_hse06_eV": 3.13, "gap_at_face_eV": 1.34, "tensile_surface_stress_averaged_over_directions_N_per_m": -0.1, "outer_atoms_move_out_from_slab_middle_A": {"K": -0.36}}, "ground_state": {"method": "r²SCAN+rVV10", "program": "dft", "energy_above_hull_meV_per_atom": 0, "magnetic_order": "none"}, "run_times": {"this_property": ["The learned potential PET-OMat, first guess at the structure, which DFT may not use (7 atoms): 9 s on 4 vCPUs (AMD EPYC).", "The learned potential PET-OMat, screening and relaxations of candidate slabs, 3 runs (at most 128 atoms): from 43 s (1 face) to 4.4 min (11 faces) on 16 vCPUs (AMD EPYC), summing to 6.0 min.", "r²SCAN+rVV10 relaxation in a fixed cell, 6 runs (cell with vacuum): from 11 s (28 atoms, 4 k-points, 4 steps) to 27 s (42 atoms, 4 k-points, 4 steps) on 16 vCPUs (AMD EPYC), summing to 2.0 min.", "r²SCAN+rVV10 single point, 7 runs (cell with vacuum): from 13 s (28 atoms, 9 k-points) to 33 s (56 atoms, 6 k-points) on 16 vCPUs, summing to 2.5 min.", "r²SCAN+rVV10 single point, 5 runs: from 8 s (7 atoms, 72 k-points) to 33 s (28 atoms, 4 k-points, cell with vacuum) on 4 vCPUs (AMD EPYC), summing to 99 s.", "r²SCAN+rVV10 single point with band energies, 3 runs (cell with vacuum): from 29 s (42 atoms, 9 k-points, bands at 16 k-points) to 53 s (56 atoms, 6 k-points, bands at 14 k-points) on 16 vCPUs (AMD EPYC), summing to 1.9 min.", "r²SCAN+rVV10 single point with band energies, 2 runs (7 atoms, bands at 1 k-point): 6 s (45 k-points) and 7 s (64 k-points) on 4 vCPUs (AMD EPYC).", "HSE06 single point (7 atoms, 64 k-points): 17 s on 16 vCPUs (AMD EPYC).", "HSE06 single point, 3 runs (4 k-points, cell with vacuum): from 47 s (28 atoms) to 83 s (42 atoms) on 16 vCPUs (AMD EPYC), summing to 3.0 min.", "Together these used 4.3 vCPU-hours.", "These runs were for 3 cuts of its faces together."]}}